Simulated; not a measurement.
{"formula": "Mn2Al3Si3O11(OH)3", "space_group": "P2_1/m", "property": "magnetic order and moments", "units": {"net spin moment": "μB per formula unit", "spin moment of Mn": "μB"}, "notes": ["An atom's calculated moment is the spin within a sphere whose radius is about 0.4 of its shortest bond. That isn't what is measured: in an ionic crystal it leaves out part of the ion's spin, a tenth in one test. So no difference from a measured moment is worked out.", "A ground state's magnetic order is among collinear orders.", "A ground state's net spin moment is of the spins alone.", "A ground state's spin moment of Mn is of the spin within an atomic sphere.", "A hybrid's magnetic order is among a few collinear orders from r²SCAN's search.", "The starting structure is a measured one from the Crystallography Open Database, with 50 atoms in the primitive cell.", "This is ideal sursassite. The mineral also holds some Ca, Mg and Fe.", "The ground states with a U are in r²SCAN+U (U = 1.7 eV on Mn) and PBE+U (U = 3.9 eV on Mn).", "Each ground state has the lowest of a few collinear magnetic orders, which needn't be the real crystal's.", "A method without structure_from relaxed the crystal itself. Its time sums all of its runs on this crystal, with any search of magnetic orders. A method with structure_from starts from that ground state, whose runs its time leaves out, and so does one with relaxed_again_from, which then relaxes the crystal by its own method. Runs on elements and free atoms, which many crystals share, are mostly left out too. Machines differ, so like runs' times can differ severalfold. K-points are counted before symmetry."], "caution": "Some of these results are doubtful; see the notes after them.", "calculated": {"the local density approximation": [{"method": "LDA", "program": "our DFT code", "qualified_as": {"net spin moment": "in its own antiferromagnetic order"}, "values": {"magnetic order": "antiferromagnetic", "net spin moment": 0.0, "spin moment of Mn": 4.05}, "vCPU_hours": 3.9, "longest_run": "Our DFT code, LDA single point with band energies (100 atoms, 48 k-points, bands at 28 k-points, spin-polarised): 3.4 min on 16 vCPUs (Intel Xeon)"}], "GGAs": [{"method": "AM05", "program": "VASP 6.6.1", "qualified_as": {"net spin moment": "in its own antiferromagnetic order"}, "values": {"magnetic order": "antiferromagnetic", "net spin moment": 0.0, "spin moment of Mn": 4.13}}, {"method": "BLYP", "program": "our DFT code", "qualified_as": {"net spin moment": "in its own antiferromagnetic order"}, "values": {"magnetic order": "antiferromagnetic", "net spin moment": 0.0, "spin moment of Mn": 4.2}, "vCPU_hours": 3.7, "longest_run": "Our DFT code, BLYP single point with band energies (100 atoms, 48 k-points, bands at 80 k-points, spin-polarised): 2.8 min on 16 vCPUs (Intel Xeon)"}, {"method": "PBE", "program": "our DFT code", "qualified_as": {"net spin moment": "in its own antiferromagnetic order"}, "values": {"magnetic order": "antiferromagnetic", "net spin moment": 0.0, "spin moment of Mn": 4.18}, "vCPU_hours": 4.6, "longest_run": "Our DFT code, PBE single point with band energies (100 atoms, 48 k-points, bands at 80 k-points, spin-polarised): 3.3 min on 16 vCPUs (Intel Xeon)"}, {"method": "PBEsol", "program": "our DFT code", "qualified_as": {"net spin moment": "in its own antiferromagnetic order"}, "values": {"magnetic order": "antiferromagnetic", "net spin moment": 0.0, "spin moment of Mn": 4.12}, "vCPU_hours": 5.0, "longest_run": "Our DFT code, PBEsol single point with band energies (100 atoms, 48 k-points, bands at 80 k-points, spin-polarised): 7.2 min on 16 vCPUs (Intel Xeon)"}, {"method": "revPBE", "program": "our DFT code", "qualified_as": {"net spin moment": "in its own antiferromagnetic order"}, "values": {"magnetic order": "antiferromagnetic", "net spin moment": 0.0, "spin moment of Mn": 4.22}, "vCPU_hours": 4.9, "longest_run": "Our DFT code, revPBE single point with band energies (100 atoms, 48 k-points, bands at 53 k-points, spin-polarised): 3.4 min on 16 vCPUs (Intel Xeon)"}, {"method": "RPBE", "program": "our DFT code", "qualified_as": {"net spin moment": "in its own antiferromagnetic order"}, "values": {"magnetic order": "antiferromagnetic", "net spin moment": 0.0, "spin moment of Mn": 4.23}, "vCPU_hours": 4.4, "longest_run": "Our DFT code, RPBE single point with band energies (100 atoms, 48 k-points, bands at 80 k-points, spin-polarised): 3.2 min on 16 vCPUs (AMD EPYC)"}], "GGAs with dispersion forces": [{"method": "BEEF-vdW", "program": "VASP 6.6.1", "qualified_as": {"net spin moment": "in its own antiferromagnetic order"}, "values": {"magnetic order": "antiferromagnetic", "net spin moment": 0.0, "spin moment of Mn": 4.25}}, {"method": "optB86b-vdW", "program": "VASP 6.6.1", "qualified_as": {"net spin moment": "in its own antiferromagnetic order"}, "values": {"magnetic order": "antiferromagnetic", "net spin moment": 0.0, "spin moment of Mn": 4.16}}, {"method": "optB88-vdW", "program": "VASP 6.6.1", "qualified_as": {"net spin moment": "in its own antiferromagnetic order"}, "values": {"magnetic order": "antiferromagnetic", "net spin moment": 0.0, "spin moment of Mn": 4.17}}, {"method": "PBE+D3", "program": "our DFT code", "qualified_as": {"net spin moment": "in its own antiferromagnetic order"}, "caution": "Some of these results are doubtful; see the notes after them.", "values": {"magnetic order": "antiferromagnetic", "net spin moment": 0.0, "spin moment of Mn": 4.15}, "vCPU_hours": 4.3, "longest_run": "Our DFT code, PBE+D3 single point with band energies (100 atoms, 48 k-points, bands at 80 k-points, spin-polarised): 3.6 min on 16 vCPUs (Intel Xeon)"}, {"method": "rev-vdW-DF2", "program": "VASP 6.6.1", "qualified_as": {"net spin moment": "in its own antiferromagnetic order"}, "values": {"magnetic order": "antiferromagnetic", "net spin moment": 0.0, "spin moment of Mn": 4.15}}, {"method": "revPBE+D3", "program": "our DFT code", "qualified_as": {"net spin moment": "in its own antiferromagnetic order"}, "caution": "Some of these results are doubtful; see the notes after them.", "values": {"magnetic order": "antiferromagnetic", "net spin moment": 0.0, "spin moment of Mn": 4.16}, "vCPU_hours": 5.0, "longest_run": "Our DFT code, revPBE+D3 single point with band energies (100 atoms, 48 k-points, bands at 79 k-points, spin-polarised): 3.7 min on 16 vCPUs (Intel Xeon)"}, {"method": "rVV10", "program": "VASP 6.6.1", "qualified_as": {"net spin moment": "in its own antiferromagnetic order"}, "values": {"magnetic order": "antiferromagnetic", "net spin moment": 0.0, "spin moment of Mn": 4.17}}, {"method": "vdW-DF-cx", "program": "VASP 6.6.1", "qualified_as": {"net spin moment": "in its own antiferromagnetic order"}, "values": {"magnetic order": "antiferromagnetic", "net spin moment": 0.0, "spin moment of Mn": 4.15}}, {"method": "vdW-DF2", "program": "VASP 6.6.1", "qualified_as": {"net spin moment": "in its own antiferromagnetic order"}, "values": {"magnetic order": "antiferromagnetic", "net spin moment": 0.0, "spin moment of Mn": 4.22}}, {"method": "vdW-DF3-opt2", "program": "VASP 6.6.1", "qualified_as": {"net spin moment": "in its own antiferromagnetic order"}, "values": {"magnetic order": "antiferromagnetic", "net spin moment": 0.0, "spin moment of Mn": 4.14}}], "meta-GGAs": [{"method": "LAK", "program": "VASP 6.6.1", "qualified_as": {"net spin moment": "in its own antiferromagnetic order"}, "values": {"magnetic order": "antiferromagnetic", "net spin moment": 0.0, "spin moment of Mn": 4.29}}, {"method": "MS2", "program": "VASP 6.6.1", "qualified_as": {"net spin moment": "in its own antiferromagnetic order"}, "values": {"magnetic order": "antiferromagnetic", "net spin moment": 0.0, "spin moment of Mn": 4.21}}, {"method": "revTPSS", "program": "VASP 6.6.1", "qualified_as": {"magnetic order": "its energy against the other sort of order wasn't established", "net spin moment": "in its own antiferromagnetic order"}, "values": {"magnetic order": "antiferromagnetic", "net spin moment": 0.0, "spin moment of Mn": 4.18}}, {"method": "r²SCAN", "program": "our DFT code", "qualified_as": {"net spin moment": "in its own antiferromagnetic order"}, "values": {"magnetic order": "antiferromagnetic", "net spin moment": 0.0, "spin moment of Mn": 4.24}, "vCPU_hours": 4.1, "longest_run": "Our DFT code, r²SCAN single point with band energies (100 atoms, 48 k-points, bands at 80 k-points, spin-polarised): 3.0 min on 16 vCPUs (AMD EPYC)"}, {"method": "r²SCAN", "program": "VASP 6.6.1", "qualified_as": {"net spin moment": "in its own antiferromagnetic order"}, "values": {"magnetic order": "antiferromagnetic", "net spin moment": 0.0, "spin moment of Mn": 4.25}}, {"method": "r²SCAN+D3", "program": "our DFT code", "qualified_as": {"net spin moment": "in its own antiferromagnetic order"}, "caution": "Some of these results are doubtful; see the notes after them.", "values": {"magnetic order": "antiferromagnetic", "net spin moment": 0.0, "spin moment of Mn": 4.23}, "vCPU_hours": 4.2, "longest_run": "Our DFT code, r²SCAN+D3 single point with band energies (100 atoms, 48 k-points, bands at 80 k-points, spin-polarised): 2.5 min on 16 vCPUs (AMD EPYC)"}, {"method": "r²SCAN+D4", "program": "our DFT code", "qualified_as": {"net spin moment": "in its own antiferromagnetic order"}, "values": {"magnetic order": "antiferromagnetic", "net spin moment": 0.0, "spin moment of Mn": 4.23}, "vCPU_hours": 4.7, "longest_run": "Our DFT code, r²SCAN+D4 single point with band energies (100 atoms, 48 k-points, bands at 25 k-points, spin-polarised): 3.8 min on 16 vCPUs (Intel Xeon)"}, {"method": "r²SCAN+rVV10", "program": "our DFT code", "qualified_as": {"net spin moment": "in its own antiferromagnetic order"}, "values": {"magnetic order": "antiferromagnetic", "net spin moment": 0.0, "spin moment of Mn": 4.23}, "vCPU_hours": 7.7, "longest_run": "Our DFT code, r²SCAN+rVV10 single point with band energies (100 atoms, 48 k-points, bands at 80 k-points, spin-polarised): 14 min on 16 vCPUs (Intel Xeon)"}, {"method": "SCAN", "program": "VASP 6.6.1", "qualified_as": {"net spin moment": "in its own antiferromagnetic order"}, "values": {"magnetic order": "antiferromagnetic", "net spin moment": 0.0, "spin moment of Mn": 4.24}}], "functionals with a Hubbard U": [{"method": "PBE+U", "program": "our DFT code", "qualified_as": {"net spin moment": "in its own antiferromagnetic order"}, "values": {"magnetic order": "antiferromagnetic", "net spin moment": 0.0, "spin moment of Mn": 4.29}, "vCPU_hours": 4.3, "longest_run": "Our DFT code, PBE+U single point with band energies (50 atoms, 96 k-points, bands at 20 k-points, spin-polarised): 2.2 min on 16 vCPUs (Intel Xeon)"}, {"method": "r²SCAN+U", "program": "our DFT code", "qualified_as": {"net spin moment": "in its own antiferromagnetic order"}, "values": {"magnetic order": "antiferromagnetic", "net spin moment": 0.0, "spin moment of Mn": 4.28}, "vCPU_hours": 4.0, "longest_run": "Our DFT code, r²SCAN+U single point (50 atoms, 96 k-points, spin-polarised): 2.0 min on 16 vCPUs (Intel Xeon)"}], "hybrid functionals": [{"method": "B3LYP", "program": "our DFT code", "qualified_as": {"net spin moment": "in its own antiferromagnetic order"}, "values": {"magnetic order": "antiferromagnetic", "net spin moment": 0.0, "spin moment of Mn": 4.29}, "vCPU_hours": 11, "longest_run": "Our DFT code, B3LYP relaxation (50 atoms, 8 k-points, spin-polarised, 6 steps): 8.0 min on 16 vCPUs (Intel Xeon)"}, {"method": "HSE06", "program": "our DFT code", "qualified_as": {"net spin moment": "in its own antiferromagnetic order"}, "values": {"magnetic order": "antiferromagnetic", "net spin moment": 0.0, "spin moment of Mn": 4.29}, "vCPU_hours": 9.2, "longest_run": "Our DFT code, HSE06 single point (50 atoms, 8 k-points, spin-polarised): 5.6 min on 16 vCPUs (Intel Xeon)"}, {"method": "HSE06+D3", "program": "our DFT code", "qualified_as": {"net spin moment": "in its own antiferromagnetic order"}, "caution": "Some of these results are doubtful; see the notes after them.", "values": {"magnetic order": "antiferromagnetic", "net spin moment": 0.0, "spin moment of Mn": 4.26}, "vCPU_hours": 12, "longest_run": "Our DFT code, HSE06+D3 single point (50 atoms, 12 k-points, spin-polarised): 7.4 min on 16 vCPUs (Intel Xeon)"}, {"method": "HSEsol", "program": "our DFT code", "qualified_as": {"net spin moment": "in its own antiferromagnetic order"}, "values": {"magnetic order": "antiferromagnetic", "net spin moment": 0.0, "spin moment of Mn": 4.25}, "vCPU_hours": 23, "longest_run": "Our DFT code, HSEsol relaxation (50 atoms, 8 k-points, spin-polarised, 6 steps): 19 min on 16 vCPUs (Intel Xeon)"}, {"method": "PBE0", "program": "our DFT code", "qualified_as": {"net spin moment": "in its own antiferromagnetic order"}, "values": {"magnetic order": "antiferromagnetic", "net spin moment": 0.0, "spin moment of Mn": 4.29}, "vCPU_hours": 7.4, "longest_run": "Our DFT code, PBE0 single point (50 atoms, 8 k-points, spin-polarised): 4.3 min on 16 vCPUs (Intel Xeon)"}, {"method": "r²SCAN0", "program": "our DFT code", "qualified_as": {"net spin moment": "in its own antiferromagnetic order"}, "values": {"magnetic order": "antiferromagnetic", "net spin moment": 0.0, "spin moment of Mn": 4.31}, "vCPU_hours": 18, "longest_run": "Our DFT code, r²SCAN0 relaxation (50 atoms, 8 k-points, spin-polarised, 6 steps): 18 min on 16 vCPUs (Intel Xeon)"}, {"method": "r²SCANh", "program": "our DFT code", "qualified_as": {"net spin moment": "in its own antiferromagnetic order"}, "values": {"magnetic order": "antiferromagnetic", "net spin moment": 0.0, "spin moment of Mn": 4.28}, "vCPU_hours": 13, "longest_run": "Our DFT code, r²SCANh relaxation (50 atoms, 8 k-points, spin-polarised, 5 steps): 12 min on 16 vCPUs (Intel Xeon)"}]}, "without_a_value": [{"methods": ["OFR2 in VASP"], "why": "Our set-up doesn't run it."}], "notes_on_the_results": {"notes_on_several_methods": [{"methods": ["PBE+D3", "revPBE+D3", "r²SCAN+D3", "HSE06+D3"], "note": "D3's coefficients change steeply with this crystal's size, which may have given it a false cell, energy, modulus or magnetic order."}]}}